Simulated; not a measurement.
{"formula": "Na6MgS4", "space_group": "P6_3mc", "property": "point defect", "of": {"defect": "S vacancy", "site": ["S", "2b", "1/3", "2/3", 0.0632]}, "method": {"name": "r²SCAN supercell at one k-point, searched from several starting structures in PBEsol, corrected for its size, and set against HSE06's band edges", "program": "VASP 6.6.1, with our DFT code for the band edges and the permittivity, and pydefect 0.10.1 for the correction", "known_error": "Seven anion vacancies' levels were 0.6 eV from measured ones on average; formation energies were 0.5 eV off for Schottky and Frenkel pairs, nearly all in halides, and a like calculation of neutral oxygen vacancies was 0.8 eV off."}, "notes": ["Charges from +2 to 0 were calculated, in a supercell of 66 atoms whose images lie 11.4 Å apart. There, at one mean-value k-point, away from Γ, VASP relaxed seven defect structures with PBEsol, and then, with r²SCAN, the best at each charge that the defect held. A relaxation stops, often at its first step in the second functional, once it is predicted to gain under 4 meV more in the first or 8 meV in the second, and that gain is counted. One that runs out of steps may have up to 50 meV left. The size correction (after Kumagai and Oba) uses a static permittivity of 7.9. Of two sites it is on the one that is lowest at a charge of +2, by 0.15 eV in PBEsol. Its other charges were started only there, and on another site its levels may differ.", "Aligned by the mean electrostatic potential, HSE06's valence-band top lies 0.42 eV below r²SCAN's, and its conduction-band bottom 0.04 eV below r²SCAN's, whose gap is 3.18 eV with the supercell's settings. Unless it is said below, a deep level stays put while those edges move, so its depth changes by that edge's shift.", "The remaining notes are on the crystal's structure and ground state.", "The gap in r²SCAN is typically 20 to 30% too narrow, by our tests."], "caution": "Some of these results are doubtful; see the notes after them.", "structure": {"cell": {"a": 9.001, "c": 6.933}, "sites": [["Na", "6c", 0.146, 0.854, 0], ["Na", "6c", 0.467, 0.533, 0.3301], ["Mg", "2b", "1/3", "2/3", 0.713], ["S", "2b", "1/3", "2/3", 0.0632], ["S", "6c", 0.1856, 0.8144, 0.6041]], "relaxed_in": "r²SCAN", "starting_structure": "a guess, made by putting other elements into another crystal's structure, and relaxing or resizing it with learned potentials"}, "values": {"host_band_gap_eV": 3.56, "stable_charges": [2, 1, 0], "further_charges_may_be_stable": true, "transition_levels": [{"charges": "+2/+1", "above_valence_band_eV": 1.89, "below_conduction_band_eV": 1.67}, {"charges": "+1/0", "above_valence_band_eV": 2.62, "below_conduction_band_eV": 0.94}], "formation_energy_with_fermi_level_at_valence_band_top_eV": {"+2": -3.34, "+1": -1.45, "0": 1.17}, "formation_energy_with_fermi_level_in_mid_gap_eV": 0.22, "growth_for_these_energies": {"favours_the_defect": "most", "chemical_potentials_from_elements_at_0_K_eV": {"S": -3.47}, "in_equilibrium_with": ["elemental Mg", "solid Na₂S from the Materials Project"]}, "opposite_growth": {"chemical_potentials_from_elements_at_0_K_eV": {"S": -0.18}, "in_equilibrium_with": ["solid Na₂Mg₂S₃ from OQMD", "solid Na₂S₂ from the Materials Project"], "adds_to_formation_energy_eV": 3.29}, "unpaired_electrons": {"+2": 0, "+1": 1, "0": 0}, "capture_of_a_carrier": {"charge_before": 1, "captures": "hole", "zero_phonon_line_eV": 1.89, "relaxation_energy_eV": 0.93, "mean_phonon_energy_meV": 27, "huang_rhys_factor": 34.9, "classical_barrier_to_nonradiative_capture_eV": 0.25, "emission_peak_if_radiative_eV": 0.96, "emission_width_at_300_K_eV": 0.54}}, "ground_state": {"method": "r²SCAN", "program": "our DFT code", "energy_above_hull_meV_per_atom": 0, "magnetic_order": "none"}, "notes_on_the_results": {"notes": ["At a charge of +2, its nearest Mg (at first 2.43 Å away) moves about 0.45 Å outwards, and its 6 nearest Na (at first 2.79 to 2.95 Å away) move about 0.45 Å outwards. At a charge of +1, with one unpaired electron and 53% of the atoms' spin on one Mg and three S, its nearest Mg (at first 2.43 Å away) moves by under 0.05 Å on average, and its 6 nearest Na (at first 2.79 to 2.95 Å away) move about 0.25 Å outwards. At a charge of 0, its nearest Mg (at first 2.43 Å away) moves about 0.4 Å inwards, and its 6 nearest Na (at first 2.79 to 2.95 Å away) move by up to 0.2 Å outwards and 0.1 Å inwards.", "At a charge of +1 the defect can capture a hole from the valence-band top, which frees 1.89 eV. The atoms then move, by 3.8 amu^½ Å in mass-weighted distance, and give 0.93 eV to phonons, so the emission peaks at 0.96 eV. Of that relaxation, 0.30 eV is the correction for the cell's size, mostly for the ions' polarisation beyond it. The motion and its forces are only those within the cell. By the forces that set off that motion, the phonons' mean energy is 27 meV, and so the Huang–Rhys factor is 35. That makes the band 0.37 eV wide at half its height in the cold, and 0.54 eV at 300 K. The two states' parabolas cross 0.25 eV up, which is the classical barrier to capture without light. Any error in HSE06's gap passes into these energies. Stiff modes rule the phonons' mean energy, so the Huang–Rhys factor is a lower bound. The hole is taken from its band's edge, though by this method it first traps itself in this crystal, by 0.40 eV, which would lower the zero-phonon line by as much. In our tests in GaN, this method's emission peaks were 0.15 to 0.9 eV too low.", "No run was made at a negative charge, since the search stops where PBEsol shows no level of the defect's own for more electrons, so such a state isn't ruled out.", "With the Fermi level less than 1.67 eV above the valence-band top its energy is below zero, so it would form until it had pushed the Fermi level back.", "HSE06 often makes so wide a gap too narrow, by a few tenths of an eV or, in the widest, by over 2 eV, so levels may lie further from one edge or both than is given, and one just inside the true gap may be missed. The edges' error also passes into the formation energies of charged states, and of those with a shallow or localised carrier."]}, "run_times": {"this_property": ["Our DFT code, r²SCAN single point (22 atoms, 36 k-points): 21 s on 4 vCPUs (Intel Xeon).", "Our DFT code, HSE06 single point (22 atoms, 12 k-points): 41 s on 16 vCPUs (Intel Xeon).", "Our DFT code, r²SCAN single point with band energies (22 atoms, 80 k-points, bands at 4 k-points): 26 s on 4 vCPUs (Intel Xeon).", "Our DFT code, r²SCAN DFPT Γ-point phonons, permittivity and Born charges with their ground state (22 atoms, 36 k-points, further k-points of its own for the field's response): 86 s on 16 vCPUs (Intel Xeon).", "pydefect, finite-size charge corrections, 9 runs: 2 to 3 s each on 4 vCPUs (AMD EPYC), summing to 23 s.", "Its runs, timed or not, include those on the perfect crystal, and any on an element, but not those behind its hull of competing phases."]}}